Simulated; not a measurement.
{"step": "Mo(NH3)P(PF3)2* → Mo(NH3)(PF3)2* + P*", "face": "β-Mo₂N(001)", "about": "Part of a network of reactions for the thermal atomic layer deposition of Mo2N on itself. The slab was cut from the crystal at rev-vdW-DF2's lattice (a = 4.244, c = 7.987 Å), and is 10.3 Å thick, with its lowest 67% of atoms held and Mo and N outermost. In rev-vdW-DF2 it had the lowest surface energy of 12 endings with the film's own formula, of 8 low-index faces that aren't polar, each in its smallest cell. In rev-vdW-DF2's tests of this slab with Cl, CO and an adatom, a finer k-mesh than the energies' moved an energy of adsorption by up to 0.03 eV (1.3%), a wider cell (where the site was the same) by 0.01 eV (0.4%), and more held layers by 0.01 eV (0.6%), where the percentages are of those energies' mean size. In rev-vdW-DF2 3.5% of the bulk crystal's phonon modes are imaginary, down to 125i cm⁻¹, so it may distort, though this slab didn't. By that functional's static energies this ending would take up more N wherever the film is stable, so a lone fragment here binds to a face that would probably be partly covered. Vibrations are taken on a rigid slab, so by the reduced mass the stretch of a bond to one of its N, other than H's, can be a quarter or more too low. The film is taken to be this form of the crystal, though it may grow in another, or be amorphous.", "method": "Plane-wave PAW DFT in our DFT code. rev-vdW-DF2 made the structures and vibrations, from starts that learned potentials proposed, and r²SCAN+rVV10, optB88-vdW and RPBE are single points on those structures. optB88-vdW is close kin to rev-vdW-DF2, so their agreement shows little, and RPBE has no dispersion, so it binds large fragments too weakly. A star marks what is adsorbed. Each fragment is alone in its cell on a clean face, where a film that grows is crowded and rough. Energies are electronic, with no zero-point energy unless they say so. The slab is Mo108N54, with its lowest 108 atoms held, in a cell of 1.62 nm² by 27.5 Å, with a dipole correction. Its k-mesh is 2×2 shifted for structures and 2×2 shifted for energies, which are extrapolated from a Gaussian smearing of 0.2 eV. Each energy had a search for lower electronic states. rev-vdW-DF2's also tested for a magnet, and the other methods have spin only where it found one. Wavenumbers are with the slab held still, so by the reduced mass the stretch of a bond to one of its atoms is too low, by up to about half where that atom is much the lighter. Reactants and products are each at their lowest found, and apart, from runs that aren't among those timed here. Atoms count as bonded within 1.22 times the sum of their covalent radii plus 0.1 Å, and hollows of different stacking aren't told apart.", "search": "The learned potential PET-MAD began 18 scans and 40 guesses with the bonds half made, and refined the lowest, which it also tried at 24 other places. Another learned potential climbed from 32 copies of the lowest tops. DFT tried 2 of the lowest paths, and a lower one may exist. Moves between sites and conformers are taken to be faster than the step. One calculator jumped between all these structures, which is the likely cause of any warning on its trajectory's energy.", "known_errors": ["Against 15 barriers of small molecules on Ru, Rh, Ir and NiAl, derived from measurements (three are those of functionals that match molecular beams, one of them RPBE), the mean absolute error was 0.41 eV (46% of the mean size) in rev-vdW-DF2, 0.50 (55%) in r²SCAN+rVV10, 0.35 (39%) in optB88-vdW and 0.16 (18%) in RPBE. On average rev-vdW-DF2 put the 7 from the gas 0.56 eV (77%) too low, the 5 splittings on the surface 0.29 eV (31%) too low and the 3 recombinations 0.28 eV (22%) too high. In rev-vdW-DF2, 29 differences between them of over 0.2 eV (0.87 on average) were 58% off, and 86% had the right sign. So rev-vdW-DF2 missed our pass mark (0.2 eV and 25%, with differences under 50% off and 85% right in sign). RPBE met it. Trends between faces are barely tested. No measured case had a halogen, a precursor or a large ligand, or was on Mo or a silicide.", "In all 26 whole reactions that were checked against tabulated enthalpies (of metal halides, carbonyls and RuO₄), all four methods put the way from the gaseous precursor to the film too far uphill, by a mean 1.6 to 1.9 eV a molecule (47% to 57% of the mean size). Their spread doesn't show this error, and how it's shared among the steps is unknown.", "A random 162 steps were searched again on PET-MAD alone, about three times as hard and from another seed. In rev-vdW-DF2 its top was over 0.1 eV lower (about 14% of a typical barrier) in 24, and that much higher in 11. Only 10 of the lower ones were converged saddles that lead to the products, and those were at most 0.5 eV lower.", "As a test of the program alone, VASP made r²SCAN+rVV10 single points on the same structures for 1099 steps of smaller fragments without spin. Its barriers differed from our DFT code's by a mean 0.004 eV (0.6% of their mean size), and by at most 0.03."], "outcome": "On the lowest proposed path DFT couldn't converge this step's saddle, so the barrier is only an estimate, which may be too high or too low. The top is no stationary point: DFT relaxed it with its reacting coordinates held where PET-MAD's path was highest, and with springs on any other bond within the adsorbate that was about to part. Its distances from the slab were held too, as a first relaxation slid away from that point or was otherwise unsound. ", "reaction_energy_eV": {"rev-vdW-DF2": 0.14, "r²SCAN+rVV10": 0.1, "optB88-vdW": 0.12, "RPBE": 0.47, "range": "0.37 eV, 178% of their mean size (0.04 eV without RPBE)", "signs": "agree"}, "in_rev-vdW-DF2": {"apart": {"Mo(NH3)P(PF3)2*": "Mo to 4 Mo and 1 N; F to 1 Mo; P to 4 Mo", "Mo(NH3)(PF3)2*": "Mo to 3 Mo and 1 N; F to 1 Mo (×3); P to 1 Mo; P to 2 Mo", "P*": "P to 4 Mo"}, "at_the_top": {"bonds_to_the_slab_Å": {"Mo1–N(s)": [2.08], "Mo1–Mo(s)": [2.69, 2.93, 3.13, 3.33], "F2–Mo(s)": [2.31], "F5–Mo(s)": [2.37], "P7–Mo(s)": [3.13], "F9–Mo(s)": [2.33], "P14–Mo(s)": [2.46, 2.48, 2.6, 2.68]}, "own_bonds_Å": {"Mo1–P3": 2.25, "F2–P3": 1.71, "P3–F4": 1.62, "P3–F5": 1.71, "Mo1–P7": 2.27, "F6–P7": 1.62, "P7–F8": 1.67, "P7–F9": 1.71, "Mo1–N10": 2.27, "Mo1–P14": 3.13}, "bader_charge_e": -1.35, "bader_charges_e": {"Mo1": 0.73, "F2": -0.79, "P3": 1.7, "F4": -0.79, "F5": -0.8, "F6": -0.8, "P7": 1.7, "F8": -0.82, "F9": -0.8, "N10": -1.04, "P14": -0.82}, "work_function_eV": {"clean": 4.16, "with_it": 3.98}, "d_band_centre_of_the_bonded_atoms_when_clean_eV": -0.32, "largest_move_of_a_slab_atom_Å": 0.26, "wavenumbers_cm-1": "27i 50 67 75 79 82 108 116 126 128 138 147 171 172 204 208 243 251 267 279 298 327 336 363 376 389 478 488 489 493 536 596 613 617 713 743 1193 1595 1603 3349 3448 3459", "structure_Å": "Mo1 0.00 0.00 1.74; F2 1.67 3.12 1.95; P3 1.66 1.43 2.24; F4 1.96 1.74 3.80; F5 3.34 1.45 1.95; F6 -1.93 1.64 3.85; P7 -1.77 1.31 2.28; F8 -3.42 1.19 2.10; F9 -1.93 2.99 1.95; N10 0.02 -0.73 3.89; H11 0.85 -1.31 4.04; H12 -0.80 -1.31 4.09; H13 0.03 0.03 4.58; P14 1.79 -2.53 1.28; Mo(s) -0.12 -2.64 -0.28; Mo(s) -0.15 1.63 -0.39; N(s) -0.19 -0.53 -0.26; Mo(s) -2.36 -0.57 -0.23; Mo(s) 2.08 -0.61 -0.23; Mo(s) 1.96 3.69 -0.27; Mo(s) 4.03 1.60 -0.32; Mo(s) -2.30 3.67 -0.25; Mo(s) 3.96 -2.66 -0.28; Mo(s) 1.91 -4.64 -0.22"}}, "notes": ["Whatever has over nine atoms other than H is in a wider cell than the rest. Each energy is taken against its own cell's clean slab."], "run_times": ["a search for a fragment's poses with the learned potential PET-MAD (176 atoms): 3,903 s on 16 vCPUs (Intel Xeon).", "a search for a step's saddles with the learned potential PET-MAD (176 atoms): 3,408 s on 16 vCPUs (Intel Xeon).", "rev-vdW-DF2 search for a saddle and its ends in our DFT code, with the learned potential PET-MAD choosing the steps, 3 runs (176 atoms): 2,341 to 7,925 s each on 16 vCPUs (AMD EPYC, Intel Xeon).", "rev-vdW-DF2 relaxation of a slab in our DFT code (162 atoms): 446 s on 16 vCPUs (Intel Xeon).", "rev-vdW-DF2 single point on a slab in our DFT code, with a search for lower electronic states, 3 runs (162 to 176 atoms): 73 to 813 s each on 16 vCPUs (AMD EPYC, Intel Xeon).", "r²SCAN+rVV10 single point on a slab in our DFT code, with a search for lower electronic states, 2 runs (162 to 176 atoms): 229 to 283 s each on 16 vCPUs (AMD EPYC).", "optB88-vdW single point on a slab in our DFT code, with a search for lower electronic states, 2 runs (162 to 176 atoms): 88 to 108 s each on 16 vCPUs (AMD EPYC, Intel Xeon).", "RPBE single point on a slab in our DFT code, with a search for lower electronic states, 2 runs (162 to 176 atoms): 68 to 97 s each on 16 vCPUs (AMD EPYC).", "searches for saddles and their ends with a learned potential, and not DFT (176 atoms): 18 s on one shared H100.", "rev-vdW-DF2 relaxation of a held top in our DFT code, with the learned potential PET-MAD choosing the steps (176 atoms): 274 s on 16 vCPUs (AMD EPYC).", "rev-vdW-DF2 force constants of an adsorbate by finite differences in our DFT code, 3 runs (176 atoms): 1,276 to 1,644 s each on 16 vCPUs (AMD EPYC, Intel Xeon)."]}